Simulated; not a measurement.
{"formula": "Y3PdPt2", "space_group": "Cmmm", "property": "optical response and colour of a metal", "method": {"name": "r²SCAN", "program": "dft", "known_error": "In our tests on 21 metals, its reflectance near 633 nm missed the measured one by 4 percentage points in the median, but by 19 to 28 in copper, TiN and AuAl₂, and in an earlier test by 38 in VN."}, "notes": ["The spectrum is that of independent particles, without local fields or spin–orbit coupling. The free electrons' damping isn't calculated, but taken as 0.1 eV. The transitions between bands are smeared by 0.1 eV, and their lifetimes, which would smooth peaks and dips, are left out.", "A reflectance is a flat surface's at normal incidence, and the colour is that of its mirror reflection in daylight. They and ε are means over polarisations. The film is free-standing and has that mean ε, and the sunlight is AM1.5G. The sphere is far smaller than the wavelength, and a value for a range is a mean over photon energy.", "The lowest plasmon is taken as the first energy at which ε₁ rises through zero with an ε₂ under 2, or under 5 if that zero is sharp. The strongest peak of energy loss can lie far higher. Over 8 eV ε₁ often grazes zero, so the plasmon can be many eV wide, and another zero could have counted. Its energy hasn't been tested against measurement."], "values": {"unscreened_plasma_energy_of_free_electrons_eV": 6.35, "least_unscreened_plasma_energy_over_polarisations_eV": 5.9, "polarisation_of_plasmon_and_onset": "along c", "lowest_plasmon_eV": 10.83, "interband_onset_eV": null, "reflectance_percent": {"450 nm": 35, "550 nm": 48, "633 nm": 56, "650 nm": 57}, "permittivity_at_633_nm": {"ε1": -5.2, "ε2": 9.5}, "interband_ε2": {"0.5 eV": 22, "0.75 eV": 8.3, "1 eV": 5.2, "1.25 eV": 6.4, "1.5 eV": 11, "2 eV": 8.7, "3 eV": 4.8, "5 eV": 14}, "plasmonic_quality_−ε1/ε2_at_633_nm": 0.55, "colour_CIELAB": {"L*": 75, "a*": 2, "b*": 15, "C*": 15}, "sunlight_absorbed_by_an_opaque_piece_percent": 39, "daylight_through_a_10_nm_film_percent": 46, "width_of_hyperbolic_range_eV": 0.0, "absorption_of_a_small_sphere_in_water_um2_per_um3": {"400 to 700 nm": 31, "700 to 1350 nm": 8.1}, "mean_interband_ε2_from_800_to_2500_nm": 8.9}, "structure": {"cell": {"a": 4.927, "b": 14.799, "c": 3.487}, "sites": [["Y", "2a", 0, 0, 0], ["Y", "4i", 0, 0.3312, 0], ["Pd", "2c", 0.5, 0, 0.5], ["Pt", "4j", 0, 0.164, 0.5]], "relaxed_in": "r²SCAN", "starting_structure": "a calculated one from the Alexandria database"}, "ground_state": {"method": "r²SCAN", "program": "dft", "energy_above_hull_meV_per_atom": 59, "magnetic_order": "none"}, "notes_on_the_results": {"notes": ["The free electrons' plasma energy is 6.35 eV (6.5 along a, 5.9 along b and 6.6 along c). The plasmon is given for light polarised along c, where the crystal conducts best. That polarisation's ε₁ first rises through zero at 2.85 eV, but with an ε₂ of 5.7 that is too damped to count as a plasmon. The lowest zero that is sharp, or has little loss, is the plasmon at 10.83 eV.", "Up to 8 eV, the mean ε₂ of the transitions between bands has local peaks of 11 at 1.6 eV and 14 at 5.0 eV. For light polarised along c, the ε₂ of the transitions between bands is already over 1 at 0.3 eV, the lowest energy that is looked at, so no onset is given. A clear window, in which it stays under 1 just above the plasmon, is looked for only where the plasmon lies under 5 eV.", "Between 0.5 and 5 eV, a small sphere of it in water absorbs with its most prominent peak at 2.88 eV, where its cross-section for each volume is 39 μm² per μm³ and ε is 0.04 + 5.5i. The sphere's plasmon needs ε₁ near −3.5 and a small ε₂."]}, "run_times": {"this_property": ["r²SCAN single point with independent-particle optics (6 atoms, 486 k-points, 114 bands, k·p interpolation between the k-points): 1.9 min on 4 vCPUs (AMD EPYC)."]}}